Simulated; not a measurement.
{"formula": "Ca3Ge2As4", "space_group": "P2_1/c", "property": "electric field gradients and quadrupole couplings", "method": {"name": "r²SCAN", "program": "dft", "known_error": "In our tests on 74 crystals, 83 quadrupole couplings of various elements lay typically 10% from the measured ones, and within 25% four times in five, though small ones can be far off."}, "notes": ["The gradients are for atoms at rest. Vzz is the tensor's principal value of largest size. A coupling is the size of eQVzz/h, for the isotope's tabulated quadrupole moment Q (Stone, IAEA, INDC(NDS)-0833, 2021). A site's number counts its element's sites in the structure's order."], "structure": {"cell": {"a": 7.311, "b": 17.932, "c": 7.271, "beta": 111.66}, "sites": [["Ca", "4e", 0.2176, 0.1833, 0.0127], ["Ca", "4e", 0.2556, 0.0583, 0.5115], ["Ca", "4e", 0.2627, 0.5616, 0.5022], ["Ge", "4e", 0.2096, 0.6271, 0.0311], ["Ge", "4e", 0.3185, 0.7409, 0.9205], ["As", "4e", 0.0027, 0.5595, 0.7453], ["As", "4e", 0.03, 0.6862, 0.2238], ["As", "4e", 0.4857, 0.1954, 0.7684], ["As", "4e", 0.4946, 0.0659, 0.2526]], "relaxed_in": "r²SCAN", "starting_structure": "a measured one from the Crystallography Open Database"}, "values": {"sites": {"Ca1": {"Vzz_1e21_V_per_m2": 2.4, "asymmetry": 0.23, "isotope": "43Ca", "quadrupole_coupling_size_MHz": 2.36, "highest_NQR_line_MHz": 0.504}, "Ca2": {"Vzz_1e21_V_per_m2": -1.8, "asymmetry": 0.35, "isotope": "43Ca", "quadrupole_coupling_size_MHz": 1.77, "highest_NQR_line_MHz": 0.375}, "Ca3": {"Vzz_1e21_V_per_m2": -1.7, "asymmetry": 0.32, "isotope": "43Ca", "quadrupole_coupling_size_MHz": 1.68, "highest_NQR_line_MHz": 0.355}, "Ge1": {"Vzz_1e21_V_per_m2": 5.09, "asymmetry": 0.49, "isotope": "73Ge", "quadrupole_coupling_size_MHz": 24.1, "highest_NQR_line_MHz": 3.94}, "Ge2": {"Vzz_1e21_V_per_m2": -5.34, "asymmetry": 0.15, "isotope": "73Ge", "quadrupole_coupling_size_MHz": 25.3, "highest_NQR_line_MHz": 4.21}, "As1": {"Vzz_1e21_V_per_m2": 22.9, "asymmetry": 0.05, "Vzz_axis": "towards a neighbouring Ge", "isotope": "75As", "quadrupole_coupling_size_MHz": 172, "highest_NQR_line_MHz": 86.2}, "As2": {"Vzz_1e21_V_per_m2": -21.5, "asymmetry": 0.35, "Vzz_axis": "at 88° to its shortest bond (to Ge)", "isotope": "75As", "quadrupole_coupling_size_MHz": 161, "highest_NQR_line_MHz": 82.3}, "As3": {"Vzz_1e21_V_per_m2": -22.9, "asymmetry": 0.37, "Vzz_axis": "at 85° to its shortest bond (to Ge)", "isotope": "75As", "quadrupole_coupling_size_MHz": 172, "highest_NQR_line_MHz": 88.0}, "As4": {"Vzz_1e21_V_per_m2": 22.2, "asymmetry": 0.13, "Vzz_axis": "towards a neighbouring Ge", "isotope": "75As", "quadrupole_coupling_size_MHz": 167, "highest_NQR_line_MHz": 83.7}}}, "ground_state": {"method": "r²SCAN", "program": "dft", "energy_above_hull_meV_per_atom": 0, "magnetic_order": "none"}, "notes_on_the_results": {"notes": ["By Löwdin's projections, As1's p orbital along the axis of Vzz holds 1.08 electrons, and the two across it 1.51 each on average; As3's p orbital along the axis of Vzz holds 1.57 electrons, and the two across it 1.15 each on average; As4's p orbital along the axis of Vzz holds 1.09 electrons, and the two across it 1.51 each on average. These counts move charge from anions to cations, so they compare only between sites with like neighbours, and to about 0.03 electron. In our tests such counts followed large changes of a gradient, but not always those of about 10%.", "The remaining notes are on the crystal's structure and ground state.", "At its size, the gap in r²SCAN is typically 20 to 40% too narrow, by our tests, and can be under half the real one."]}, "run_times": {"this_property": ["r²SCAN single point with electric field gradients (36 atoms, 60 k-points): 45 s on 16 vCPUs (AMD EPYC).", "r²SCAN single point (36 atoms, 60 k-points): 74 s on 16 vCPUs (AMD EPYC).", "Together these used 32 vCPU-minutes."]}}